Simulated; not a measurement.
{"formula": "Cs2CeBr4Cl2", "space_group": "C2/m", "property": "relaxed structure and formation energy", "method": {"name": "r²SCAN+rVV10", "program": "dft", "known_error": "On compounds with a large volume per atom in our tests, it missed measured formation enthalpies by 0.06 eV per atom and volumes by 1.7% on average. Its competing phases and elements may have used any of our builds. Put on one zero, their energies agreed within 0.13 meV per atom in nine of ten, but about one magnetic run in fifty ended in another state."}, "notes": ["A learned potential took the relaxation's first steps, and DFT finished it. No distortion of lower symmetry was looked for, except any that an order of spins or orbitals brings, so the crystal may be unstable against one.", "The hull is built from a list of measured and predicted phases of these elements, in the same method. Most of those were relaxed by a learned potential and then loosely by DFT, which in a few left the potential's cell as it was.", "The formation energy is relative to bcc Cs, fcc Ce, solid Br₂ and Cl₂ molecules.", "Our list of phases has no other structure of this formula, so none was compared.", "The gap of a halide in r²SCAN+rVV10 is typically 25 to 35% too narrow, by our tests."], "structure": {"cell": {"a": 13.144, "b": 7.739, "c": 6.198, "beta": 91.71}, "sites": [["Cs", "4i", 0.3305, 0, 0.7395], ["Ce", "2a", 0, 0, 0], ["Br", "8j", 0.0882, 0.2574, 0.755], ["Cl", "4i", 0.1655, 0, 0.2447]], "relaxed_in": "r²SCAN+rVV10", "before_relaxation": {"source": "a calculated one from the Alexandria database", "space_group": "C2/m", "cell": {"a": 13.569, "b": 7.935, "c": 6.554, "beta": 93.94}, "sites": [["Cs", "4i", 0.3318, 0, 0.7259], ["Ce", "2a", 0, 0, 0], ["Br", "8j", 0.0893, 0.2536, 0.7777], ["Cl", "4i", 0.1567, 0, 0.2576]]}}, "values": {"formation_energy_eV_per_atom": -2.134, "energy_above_hull_meV_per_atom": 5, "cohesive_energy_eV_per_atom": 3.74, "band_gap_eV": 1.44, "gap_is_direct": true, "least_direct_gap_eV": 1.44, "density_g_per_cm3": 4.2, "volume_Å3_per_atom": 35.01, "magnetic_order": "none", "dimensions_of_bonding": 3, "is_polar": false, "nearest_neighbours_Å": {"Ce–Cl": 2.61, "Ce–Br": 2.78, "Cs–Cl": 3.7}, "neighbours": {"Cs": "4 Cl (1 at 3.70, 1 at 3.86 and 2 at 3.87 Å) and 8 Br (2 at 3.76, 4 at 3.78 and 2 at 3.87 Å) [CsCl₄Br₈ anticuboctahedron]", "Ce": "2 Cl at 2.61 Å and 4 Br at 2.78 Å [CeCl₂Br₄ octahedron]", "Br": "1 Ce at 2.78 Å and 4 Cs (1 at 3.76, 2 at 3.78 and 1 at 3.87 Å)", "Cl": "1 Ce at 2.61 Å and 4 Cs (1 at 3.70, 1 at 3.86 and 2 at 3.87 Å)"}, "lowest_mixture_of_other_formulas": [{"formula": "Cs2CeBr6", "space_group": "Fm-3m", "share_of_atoms": 0.667, "formation_energy_eV_per_atom": -1.992, "structure_is_by_analogy": true}, {"formula": "Cs2CeCl6", "space_group": "P-3m1", "share_of_atoms": 0.333, "formation_energy_eV_per_atom": -2.432, "structure_is_from": "the Materials Project"}], "energy_above_that_mixture_meV_per_atom": 5}, "notes_on_the_results": {"notes": ["No moments survive from a start with parallel spins.", "The band gap is direct, at a point near k = (0.83, 0, −0.3). The conduction bands are as low at the zone-boundary point k = (0, 0, 0.5), to within 0.01 eV. Here k is in the reciprocal axes of the conventional cell."]}, "run_times": {"relaxation_and_ground_state": ["The learned potential PET-MAD, first guess at the structure, which DFT may not use (9 atoms): 11 s on 4 vCPUs (Intel Xeon).", "r²SCAN+rVV10 single point (9 atoms, 30 k-points, spin-polarised): 24 s on 4 vCPUs (Intel Xeon).", "r²SCAN+rVV10 relaxation, 2 runs (9 atoms): 12 s (120 k-points, 2 steps) and 15 s (30 k-points, 7 steps) on 16 vCPUs.", "r²SCAN+rVV10 single point with band energies (9 atoms, 30 k-points, bands at 68 k-points): 8 s on 16 vCPUs (Intel Xeon).", "r²SCAN+rVV10 single point with band energies, 2 runs (9 atoms, 30 k-points): 24 s (bands at 40 k-points) and 25 s (bands at 30 k-points) on 4 vCPUs (Intel Xeon).", "Together these used 15 vCPU-minutes."]}}